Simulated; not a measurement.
{"fragment": "SiCl2SiCl3", "formula": "Si2Cl5", "face": "NbSi₂(10-12)", "about": "Part of a network of reactions for the thermal atomic layer deposition of NbSi2 on itself. The slab was cut from the crystal at rev-vdW-DF2's lattice (a = 4.810, c = 6.607 Å), and is 7.6 Å thick, with its lowest 52% of atoms held and Si outermost. In rev-vdW-DF2 it had the lowest surface energy, by only 1 to 3%, of 24 endings of 6 low-index faces that aren't polar, each in its smallest cell, at chemical potentials midway between those of the film's equilibria with its two neighbouring solids. In rev-vdW-DF2's tests of this slab with Cl, CO and an adatom, a finer k-mesh than the energies' moved an energy of adsorption by up to 0.006 eV (0.5%), a wider cell (where the site was the same) by 0.01 eV (1.0%), and more held layers by 0.03 eV (2.5%), where the percentages are of those energies' mean size.", "method": "Plane-wave PAW DFT. rev-vdW-DF2 made the structures and vibrations, from starts that learned potentials proposed, and r²SCAN+rVV10, optB88-vdW and RPBE are single points on those structures. optB88-vdW is close kin to rev-vdW-DF2, so their agreement shows little, and RPBE has no dispersion, so it binds large fragments too weakly. A star marks what is adsorbed. Each fragment is alone in its cell on a clean face, where a film that grows is crowded and rough. Energies are electronic, with no zero-point energy unless they say so. The slab is Nb27Si60, with its lowest 45 atoms held, in a cell of 1.53 nm² by 25 Å, with a dipole correction. Its k-mesh is 2×2 shifted for structures and 3×3 shifted for energies, which are extrapolated from a Gaussian smearing of 0.2 eV. Each energy had a search for lower electronic states. rev-vdW-DF2's also tested for a magnet, and the other methods have spin only where it found one. Free molecules and solids were relaxed in rev-vdW-DF2 too, in cells and meshes of their own, and each method has one cutoff for them and the slab. Atoms count as bonded within 1.22 times the sum of their covalent radii plus 0.1 Å, and hollows of different stacking aren't told apart. Wavenumbers are with the slab held still, so by the reduced mass the stretch of a bond to one of its atoms is too low, by up to about half where that atom is much the lighter.", "search": "The learned potential PET-MAD relaxed 64 starts, which were made by docking it at random sites. It then tried 32 changes to the lowest. Another learned potential relaxed 96 more starts. DFT relaxed 5 of the proposed structures.", "known_errors": ["Against 9 binding energies of H, O and small molecules on Ru, Rh and Ir, derived from measurements, the mean absolute error was 0.33 eV (29% of the mean size) in rev-vdW-DF2, 0.49 (43%) in r²SCAN+rVV10, 0.33 (29%) in optB88-vdW and 0.29 (25%) in RPBE. In rev-vdW-DF2, all of them were too strong. RPBE's error is mostly that of NH₃ and two alkanes, which it binds too weakly or not at all. In rev-vdW-DF2, 7 differences between them of over 0.2 eV (0.61 on average) were 25% off, and 100% had the right sign. So rev-vdW-DF2 missed our pass mark (0.2 eV and 25%, with differences under 50% off and 85% right in sign). Trends between faces are barely tested. No measured case had a halogen, a precursor or a large ligand, or was on Mo or a compound.", "A random 75 early fragments were searched again, about three times as hard and from another seed. In rev-vdW-DF2 that found a state over 0.1 eV lower (3% of a mean formation energy) in 6 of them, by at most 0.8 eV. The larger ones among them had had about 50 to 65 starts on PET-MAD, where later ones have 112."], "first_starts_that_became_something_else_on_PET-MAD": {"SiCl3SiCl* + Cl*": 9, "SiCl2SiCl2* + Cl*": 5, "SiCl2SiCl* + 2 Cl*": 5, "SiCl3Si* + 2 Cl*": 3}, "formation_energy_eV": {"reaction": "5 HCl(g) + 2 SiH4(g) → SiCl2SiCl3* + 6.5 H2(g)", "rev-vdW-DF2": -5.17, "r²SCAN+rVV10": -5.23, "optB88-vdW": -5.34, "RPBE": -3.34, "range": "2.00 eV, 42% of their mean size (0.17 eV without RPBE)", "signs": "agree"}, "in_rev-vdW-DF2": {"bonded": "Si to 1 Nb and 1 Si", "bonds_to_the_slab_Å": {"Si2–Nb(s)": [2.65], "Si2–Si(s)": [2.86]}, "own_bonds_Å": {"Cl1–Si2": 2.14, "Si2–Cl3": 2.1, "Si2–Si4": 2.37, "Si4–Cl5": 2.07, "Si4–Cl6": 2.11, "Si4–Cl7": 2.05}, "bader_charge_e": -0.48, "bader_charges_e": {"Cl1": -0.72, "Si2": 1.26, "Cl3": -0.74, "Si4": 1.88, "Cl5": -0.74, "Cl6": -0.71, "Cl7": -0.71}, "work_function_eV": {"clean": 4.98, "with_it": 5.37}, "d_band_centre_of_the_bonded_atoms_when_clean_eV": 0.64, "largest_move_of_a_slab_atom_Å": 0.1, "wavenumbers_cm-1": "19 25 32 40 56 73 89 96 107 119 137 169 185 194 241 342 419 470 484 531 564", "poses_and_their_eV_above_it_on_the_structures_mesh": [["Si to 1 Nb and 1 Si", 0.0], ["Si to 1 Nb", 0.05], ["Si to 1 Nb; Cl to 1 Nb", 0.17], ["Si to 1 Nb and 2 Si; Cl to 1 Nb (×2)", 0.39]], "structure_Å": "Cl1 0.00 0.00 2.62; Si2 0.73 1.87 1.87; Cl3 -0.46 3.32 2.83; Si4 2.65 1.84 3.26; Cl5 3.91 3.45 2.93; Cl6 3.76 0.13 2.71; Cl7 2.31 1.69 5.28; Nb(s) 1.18 2.15 -0.72; Si(s) -1.14 0.97 -0.10"}, "run_times": ["a search for a fragment's poses with the learned potential PET-MAD (94 atoms): 308 s on 16 vCPUs (AMD EPYC).", "relaxations with a learned potential, and not DFT (94 atoms): 29 s on one shared H100.", "rev-vdW-DF2 relaxation of a slab, 6 runs (87 to 94 atoms): 33 to 151 s each on 16 vCPUs (AMD EPYC).", "rev-vdW-DF2 single point on a slab, with a search for lower electronic states, 4 runs (87 to 94 atoms): 16 to 252 s each on 16 vCPUs (AMD EPYC).", "r²SCAN+rVV10 single point on a slab, with a search for lower electronic states, 2 runs (87 to 94 atoms): 89 to 137 s each on 16 vCPUs (AMD EPYC).", "optB88-vdW single point on a slab, with a search for lower electronic states, 2 runs (87 to 94 atoms): 43 to 48 s each on 16 vCPUs (AMD EPYC).", "RPBE single point on a slab, with a search for lower electronic states, 2 runs (87 to 94 atoms): 24 to 46 s each on 16 vCPUs (AMD EPYC).", "rev-vdW-DF2 force constants of an adsorbate by finite differences in the DFT code, 2 runs (94 atoms): 314 to 318 s each on 16 vCPUs (AMD EPYC, Intel Xeon)."]}